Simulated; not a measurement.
{"formula": "SrZnIrO5", "space_group": "C2/c", "property": "phonon spectrum", "method": {"name": "harmonic phonons by finite displacements in r²SCAN", "program": "Our DFT code for the forces and phonopy 4.13 for the interpolation, with our own scripts for the force constants and sums", "known_error": "In our tests of r²SCAN, 11 of 136 crystals with a measured structure had an imaginary mode, and in 7 crystals whose lowest mode was at 20i to 73i cm⁻¹, VASP's lay within 9 cm⁻¹ of it."}, "notes": ["The force constants are from frozen waves at 6 distinct wavevectors, on a superlattice that is at least 11 Å across.", "The LO–TO splitting is from Born charges and ε∞ found by perturbation theory in our DFT code with PBEsol+U, on the crystal as relaxed in PBEsol+U, with a U of 2.5 eV on Ir, so the longitudinal modes and the highest frequency are less sure than the rest.", "The zone's boundary is listed only where a wave doubles the cell.", "The dispersion's lines are in the reciprocal axes of the conventional cell, and run from Γ up to the wave that doubles the primitive cell. A point with * is interpolated, which is least sure for the lowest branches, and can make a real mode imaginary. At ζ = 0 the longitudinal modes have their shift for that direction. A mode with * that lies below the lowest calculated one may be the interpolation's own error.", "A negative frequency is an imaginary one.", "Wavevectors q are in the reciprocal axes of the conventional cell. After ≡ comes the shortest equivalent one.", "The values leave out spin–orbit coupling.", "The remaining notes are on the crystal's structure and ground state.", "With spin–orbit coupling a gap in r²SCAN is usually too narrow, so it needn't be nearer the real one than the gap without.", "The magnetic orders were compared without spin–orbit coupling, which is strong on Ir, and can change which is lowest.", "r²SCAN can choose the wrong magnetic order, or give one to a crystal that really has none."], "caution": "Some of these results are doubtful; see the notes after them.", "values": {"has_imaginary_modes": true, "most_imaginary_frequency_cm-1": -29, "most_imaginary_at": "q = (1, 0, 0) ≡ (0, 1, 0)", "highest_frequency_cm-1": 798, "optical_frequencies_at_gamma_cm-1": [38, 53, 76, 109, 118, 124, 125, 148, 161, 166, 171, 174, 186, 192, 217, 217, 236, 237, 282, 298, 299, 314, 342, 344, 353, 363, 367, 372, 391, 409, 428, 435, 463, 469, 497, 561, 587, 596, 601, 617, 649, 678, 708, 734, 798], "frequencies_at_zone_boundary_cm-1": {"q = (1, 0, 0) ≡ (0, 1, 0)": [-29, 38, 62, 69, 95, 110, 111, 129, 130, 137, 140, 164, 166, 167, 174, 191, 192, 194, 238, 242, 248, 279, 297, 308, 313, 326, 327, 337, 354, 370, 375, 395, 431, 444, 452, 459, 475, 514, 570, 604, 607, 617, 645, 674, 695, 704, 712, 792], "q = (1/2, 1/2, 0)": [17, 56, 60, 81, 84, 99, 102, 116, 128, 136, 144, 149, 159, 170, 181, 186, 197, 211, 224, 225, 246, 285, 296, 312, 317, 323, 330, 342, 350, 373, 391, 395, 410, 432, 462, 464, 481, 492, 576, 599, 608, 616, 648, 666, 673, 716, 732, 796], "q = (1/2, 1/2, 1/2)": [32, 50, 66, 80, 89, 92, 114, 123, 130, 137, 142, 151, 163, 171, 184, 186, 203, 207, 225, 233, 246, 256, 314, 314, 320, 324, 327, 332, 357, 366, 395, 398, 411, 415, 459, 463, 479, 502, 584, 586, 611, 616, 649, 658, 706, 707, 770, 772], "q = (0, 0, 1/2)": [42, 42, 65, 65, 81, 81, 114, 114, 142, 142, 153, 153, 169, 169, 178, 178, 193, 193, 224, 224, 258, 258, 309, 309, 340, 340, 341, 341, 376, 376, 384, 384, 409, 409, 445, 445, 488, 488, 573, 573, 607, 607, 656, 656, 710, 710, 776, 776], "q = (1, 0, 1/2) ≡ (0, 1, 1/2)": [48, 48, 86, 86, 93, 93, 125, 125, 138, 138, 142, 142, 148, 148, 184, 184, 206, 206, 246, 246, 260, 260, 307, 307, 319, 319, 334, 334, 366, 366, 379, 379, 437, 437, 449, 449, 501, 501, 591, 591, 620, 620, 652, 652, 698, 698, 767, 767]}, "dispersion_cm-1": {"(ζ, 0, 0)": {"ζ = 0": [0, 0, 0, 38, 59, 76, 112, 118, 124, 125, 148, 166, 168, 171, 174, 192, 194, 217, 217, 236, 237, 290, 298, 302, 314, 344, 345, 353, 363, 371, 372, 391, 409, 428, 462, 463, 469, 497, 585, 587, 596, 617, 637, 649, 690, 708, 734, 798], "ζ = 1/2*": [36, 37, 66, 68, 84, 107, 114, 117, 127, 128, 151, 155, 158, 169, 182, 187, 188, 209, 220, 234, 244, 285, 295, 310, 312, 328, 332, 342, 351, 373, 389, 396, 412, 427, 463, 466, 488, 489, 581, 594, 605, 615, 649, 659, 700, 707, 724, 796], "ζ = 1": [-29, 38, 62, 69, 95, 110, 111, 129, 130, 137, 140, 164, 166, 167, 174, 191, 192, 194, 238, 242, 248, 279, 297, 308, 313, 326, 327, 337, 354, 370, 375, 395, 431, 444, 452, 459, 475, 514, 570, 604, 607, 617, 645, 674, 695, 704, 712, 792]}, "(0, ζ, 0)": {"ζ = 0": [0, 0, 0, 38, 53, 76, 109, 118, 124, 126, 148, 161, 169, 171, 174, 186, 211, 217, 217, 236, 237, 282, 298, 299, 318, 342, 344, 353, 366, 367, 381, 391, 409, 435, 446, 463, 469, 497, 561, 587, 601, 617, 642, 649, 678, 713, 734, 798], "ζ = 1/2*": [-31, 30, 46, 60, 88, 93, 112, 119, 127, 130, 142, 148, 163, 176, 183, 187, 206, 206, 222, 238, 243, 282, 297, 304, 317, 336, 340, 348, 349, 368, 378, 392, 429, 433, 450, 466, 470, 504, 569, 585, 612, 617, 646, 661, 676, 704, 734, 795], "ζ = 2/3*": [-32, 34, 55, 66, 90, 112, 114, 124, 127, 132, 138, 150, 165, 175, 178, 187, 200, 203, 229, 242, 244, 281, 297, 306, 315, 331, 333, 341, 351, 369, 377, 394, 432, 436, 451, 463, 472, 509, 570, 590, 613, 617, 645, 674, 675, 702, 730, 793], "ζ = 1": [-29, 38, 62, 69, 95, 110, 111, 129, 130, 137, 140, 164, 166, 167, 174, 191, 192, 194, 238, 242, 248, 279, 297, 308, 313, 326, 327, 337, 354, 370, 375, 395, 431, 444, 452, 459, 475, 514, 570, 604, 607, 617, 645, 674, 695, 704, 712, 792]}, "(0, 0, ζ)": {"ζ = 0": [0, 0, 0, 38, 55, 76, 111, 118, 124, 125, 149, 161, 166, 171, 174, 186, 192, 217, 217, 236, 237, 298, 298, 314, 316, 344, 353, 354, 363, 372, 376, 391, 409, 428, 435, 463, 469, 497, 561, 587, 596, 617, 649, 651, 708, 709, 734, 798], "ζ = 1/12*": [-5, 13, 23, 40, 56, 79, 107, 118, 122, 131, 150, 161, 166, 172, 174, 186, 192, 214, 217, 235, 237, 292, 304, 314, 317, 344, 347, 360, 363, 372, 377, 391, 409, 427, 436, 460, 472, 496, 562, 585, 598, 617, 649, 652, 708, 709, 736, 798], "ζ = 1/4*": [17, 35, 50, 57, 71, 90, 94, 109, 132, 144, 151, 160, 160, 175, 175, 188, 189, 203, 218, 234, 243, 279, 312, 312, 321, 339, 343, 358, 370, 372, 378, 390, 408, 420, 439, 452, 480, 494, 566, 578, 603, 613, 651, 656, 706, 711, 748, 794], "ζ = 1/2": [42, 42, 65, 65, 81, 81, 114, 114, 142, 142, 153, 153, 169, 169, 178, 178, 193, 193, 224, 224, 258, 258, 309, 309, 340, 340, 341, 341, 376, 376, 384, 384, 409, 409, 445, 445, 488, 488, 573, 573, 607, 607, 656, 656, 710, 710, 776, 776]}}, "density_of_states": {"bin_width_cm-1": 40, "percent_of_modes": [2, 6, 8, 10, 9, 6, 3, 7, 8, 7, 4, 5, 3, 0, 4, 4, 4, 4, 2, 2], "percent_imaginary": 0.3}, "mean_frequency_cm-1": null, "zero_point_energy_meV_per_atom": null, "vibrational_entropy_J_per_K_mol_atoms": null, "isochoric_heat_capacity_J_per_K_mol_atoms": null}, "structure": {"cell": {"a": 6.605, "b": 9.383, "c": 7.229, "beta": 111.18}, "sites": [["Sr", "4e", 0, 0.3392, 0.25], ["Zn", "4e", 0, 0.6876, 0.25], ["Ir", "4a", 0, 0, 0], ["O", "4e", 0, 0.069, 0.25], ["O", "8f", 0.1, 0.1883, 0.5923], ["O", "8f", 0.2021, 0.4419, 0.9364]], "relaxed_in": "r²SCAN", "starting_structure": "a calculated one from the Alexandria database"}, "ground_state": {"method": "r²SCAN", "program": "our DFT code", "energy_above_hull_meV_per_atom": 29, "magnetic_order": "antiferromagnetic"}, "notes_on_the_results": {"notes": ["There are imaginary modes at 1 of the 6 wavevectors that were calculated. The lowest calculated mode is 29i cm⁻¹ at the zone-boundary point q = (1, 0, 0) ≡ (0, 1, 0). It has 72% of its kinetic energy on Sr, 15% on O and 13% on Zn. Sr moves furthest. So the crystal would distort at 0 K, unless zero-point motion prevents it. Heat can make such a structure stable, which harmonic phonons can't show.", "The optical frequencies at Γ are without the shift of the longitudinal modes, which takes none above the highest.", "The sums over the modes don't count as values, since they need every mode to be real. With every imaginary mode, which is 0.3% of all, taken as a real one of the same size, the sums over the zone give a mean frequency of 335 cm⁻¹, a zero-point energy of 62.3 meV per atom, and at 298 K an entropy of 22.4 and a heat capacity of 19.5 J/(K·mol of atoms). The lowest gap in the spectrum runs from 514 to 561 cm⁻¹.", "The forces are those of its calculated antiferromagnetic order at 0 K.", "The remaining notes are on the crystal's structure and ground state.", "The ground state's band edges weren't searched for again with spin–orbit coupling, so its gap with that may be too wide.", "Without a U, the gap in r²SCAN of a compound with moments on an open d shell can be several times too narrow."]}, "run_times": {"this_property": ["Our DFT code, r²SCAN single point, 122 runs (spin-polarised): from 35 s (32 atoms, 160 k-points) to 3.7 min (64 atoms, 80 k-points) on 16 vCPUs, summing to 3.3 h.", "Our DFT code, PBEsol+U single point, 6 runs (32 atoms, 24 k-points, spin-polarised): 21 to 28 s each on 4 vCPUs (AMD EPYC), summing to 2.4 min.", "Our DFT code, PBEsol+U single point, 2 runs (32 atoms, spin-polarised): 18 s (90 k-points) and 28 s (96 k-points) on 16 vCPUs (AMD EPYC).", "Our DFT code, PBEsol+U search for the lowest filling of the orbitals (32 atoms, 8 k-points, spin-polarised, light settings): 20 s on 4 vCPUs (AMD EPYC).", "Our DFT code, PBEsol+U relaxation (32 atoms, 48 k-points, spin-polarised, 6 steps): 26 s on 16 vCPUs (AMD EPYC).", "Our DFT code, PBEsol+U single point with band energies, 2 runs (32 atoms, 90 k-points, spin-polarised): 31 s (bands at 47 k-points) and 54 s (bands at 124 k-points) on 16 vCPUs (AMD EPYC).", "Our DFT code, PBEsol+U DFPT permittivity and Born charges with their ground state (32 atoms, 90 k-points, further k-points of its own for the field's response, spin-polarised): 7.5 min on 16 vCPUs (AMD EPYC).", "phonopy, phonon spectrum and thermal properties from given force constants (16 atoms): 4 s on 4 vCPUs (AMD EPYC).", "phonopy, phonon density of states from given force constants (16 atoms): 2 s on 4 vCPUs (AMD EPYC).", "phonopy, phonon dispersion from given force constants (16 atoms): 1 s on 4 vCPUs (AMD EPYC).", "Together these used 56 vCPU-hours."]}}